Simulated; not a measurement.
{"formula": "CuGaSnS4", "space_group": "I-4", "property": "surface energy and band edges", "of": {"face": "(0 0 1)", "terminations": ["half a plane of Ga, with 2 S at 1.23 Å beneath it as cut", "half a plane of Ga, with 2 S at 1.23 Å beneath it as cut"]}, "method": {"name": "r²SCAN on a slab, with HSE06 for the band edges that are marked so", "program": "dft", "known_error": "In our tests on ten faces, ionisation energies were on average 0.4 eV off in HSE06 and 0.8 in r²SCAN, and up to 1.1 and 1.7 too low (MgO), and seven faces' affinities 0.3 and 0.4 eV off on average, and up to 0.9 and 1.2; the surface energy is untested."}, "notes": ["The band edges are the crystal's own, and leave out the face's states in the gap, which either side may hold.", "The cut leaves half of one plane on each side, and a face that ends in a whole plane can have very different values.", "The cut breaks 6.8 Ga–S (2.29 Å) bonds per nm², for the two new faces together.", "The slab's two sides end in the same planes, but their atoms may lie differently, so its energy and stress are their means, and any pair of numbers has one for each.", "The slab is bare and stoichiometric. A learned potential (PET-OMat) chose its cut and starting positions, from which r²SCAN relaxed it, with its middle held. A reconstruction may have been missed.", "The values leave out spin–orbit coupling.", "The remaining notes are on the crystal's structure and ground state.", "r²SCAN puts Cu's and Ag's filled d levels too high, so such a compound's gap is typically 0.6 to 1.1 eV too narrow, and can close."], "caution": "Some of these results are doubtful; see the notes after them.", "structure": {"cell": {"a": 5.425, "c": 10.465}, "sites": [["Cu", "2a", 0, 0, 0], ["Ga", "2c", 0, 0.5, 0.25], ["Sn", "2b", 0, 0, 0.5], ["S", "8g", 0.2387, 0.2416, 0.8676]], "relaxed_in": "r²SCAN", "starting_structure": "a calculated one, made by putting other elements into a structure from the Materials Project or the Crystallography Open Database and relaxing it with the learned potential PET-OMat", "slab": {"atoms": 56, "thickness_A": 20.9, "surface_cell": {"a": 7.67, "b": 7.67, "gamma": 90.0}}}, "values": {"mean_surface_energy_J_per_m2": 0.81, "ionisation_energy_eV": [6.41, 6.41], "electron_affinity_eV": [5.13, 5.13], "ionisation_energy_hse06_eV": [7.05, 7.05], "electron_affinity_hse06_eV": [4.95, 4.95], "filled_surface_states_above_valence_top_eV": 0.52, "mean_tensile_surface_stress_averaged_over_directions_N_per_m": 0.3, "outer_atoms_move_out_from_slab_middle_A": [{"Ga": -2.14}, {"Ga": -2.14}]}, "ground_state": {"method": "r²SCAN", "program": "dft", "energy_above_hull_meV_per_atom": 32, "magnetic_order": "none"}, "notes_on_the_results": {"notes": ["Relaxing forms new Cu–Ga bonds of 2.51 Å.", "It moves Ga atoms by up to 2.1 Å, so the values are of a face that has rearranged, and may no longer end as it was cut.", "Another cut of this face, which the learned potential puts about as low or lower, wasn't calculated to the end or failed a check."]}, "run_times": {"this_property": ["The learned potential PET-OMat, first guess at the structure, which DFT may not use (7 atoms): 9 s on 4 vCPUs (Intel Xeon).", "The learned potential PET-OMat, screening and relaxations of candidate slabs, 5 runs (at most 128 atoms): from 62 s (1 face) to 7.0 min (13 faces) on 16 vCPUs (AMD EPYC), summing to 14 min.", "r²SCAN single point, 21 runs: from 17 s (35 atoms, 16 k-points, cell with vacuum) to 4.7 min (84 atoms, 48 k-points, cell with vacuum) on 16 vCPUs, summing to 24 min.", "r²SCAN single point, 7 runs: from 8 s (7 atoms, 80 k-points) to 2.5 min (56 atoms, 9 k-points, cell with vacuum) on 4 vCPUs, summing to 4.5 min.", "r²SCAN relaxation in a fixed cell, 6 runs (cell with vacuum): from 29 s (42 atoms, 9 k-points, 6 steps) to 3.1 min (84 atoms, 20 k-points, 7 steps) on 16 vCPUs, summing to 9.5 min.", "r²SCAN relaxation in a fixed cell (56 atoms, 4 k-points, cell with vacuum, 8 steps): 3.9 min on 4 vCPUs (Intel Xeon 6975P-C).", "r²SCAN single point with band energies, 3 runs (cell with vacuum): from 72 s (56 atoms, 16 k-points, bands at 20 k-points) to 3.9 min (84 atoms, 48 k-points, bands at 14 k-points) on 16 vCPUs (AMD EPYC), summing to 6.8 min.", "r²SCAN single point with band energies, 2 runs (7 atoms, bands at 1 k-point): 5 s (4×4×4 k-mesh) and 6 s (5×5×5 k-mesh) on 4 vCPUs (AMD EPYC).", "HSE06 single point with band energies (7 atoms, 5×5×5 k-mesh, bands at 2 k-points): 15 s on 16 vCPUs (AMD EPYC).", "HSE06 single point, 3 runs (cell with vacuum): from 1.9 min (42 atoms, 9 k-points) to 5.9 min (56 atoms, 6 k-points) on 16 vCPUs, summing to 10 min.", "Together these used 18 vCPU-hours.", "These runs were for 6 cuts of its faces together."]}}